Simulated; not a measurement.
{"formula": "ScNbO4", "space_group": "Pnc2", "property": "dielectric response", "method": {"name": "r²SCAN perturbation theory, at 0 K", "program": "dft", "known_error": "In our tests against measurements, in r²SCAN, electronic permittivities under 5, in transition metals' compounds, were typically 10% off (4 crystals), and static ones from 20 to 40 were 16% off (20, mostly measured at room temperature)."}, "notes": ["The indices and the reflectance, at normal incidence, hold well below the gap and above the vibrations, and the polarisability is by Clausius and Mossotti's relation. A single permittivity is a mean over directions, and the single index and the reflectance follow from the mean electronic permittivity. The principal indices are listed lowest first, and the birefringence is their spread.", "Tensors have x along a and y in the plane of a and b, and a Born tensor is that of the atom at its site's listed position, with a row for each direction of the field. An element's sites are numbered in the structure's order.", "The listed frequencies are harmonic, at Γ and transverse, with each degenerate set given once. Stability away from Γ wasn't calculated.", "The static permittivity is for a cell that keeps its shape, so it leaves out any part from a piezoelectric strain.", "The remaining notes are on the crystal's structure and ground state.", "In a wide-gap oxide of Ti, V, Nb, Ta, Mo or W, the gap in r²SCAN is typically 0 to 15% below the measured edge of absorption, by our tests."], "caution": "Some of these results are doubtful; see the notes after them.", "structure": {"cell": {"a": 5.104, "b": 4.813, "c": 5.705}, "sites": [["Sc", "2a", 0, 0, 0], ["Nb", "2b", 0.5, 0, 0.3667], ["O", "4c", 0.189, 0.2115, 0.2853], ["O", "4c", 0.337, 0.7397, 0.5658]], "relaxed_in": "r²SCAN", "starting_structure": "a calculated one from the Alexandria database"}, "values": {"static_permittivity": 25.2, "electronic_permittivity": 5.0, "ionic_permittivity": 20.2, "refractive_index": 2.24, "principal_refractive_indices": [2.157, 2.271, 2.277], "birefringence": 0.12, "reflectance_below_the_gap": 0.146, "electronic_polarisability_Å3_per_formula_unit": 9.56, "static_permittivity_tensor": [[28.1, 0, 0], [0, 29.3, 0], [0, 0, 18.3]], "electronic_permittivity_tensor": [[5.16, 0, 0], [0, 5.18, 0], [0, 0, 4.65]], "born_charges_e": [{"site": "Sc", "mean": 4.39, "tensor": [[5.15, 0.77, 0], [-0.07, 4.23, 0], [0, 0, 3.78]]}, {"site": "Nb", "mean": 6.42, "tensor": [[6.12, -0.6, 0], [0.57, 7.1, 0], [0, 0, 6.03]]}, {"site": "O1", "mean": -2.69, "tensor": [[-3.35, 1.18, -0.46], [1.15, -2.5, -0.47], [-0.34, -0.43, -2.21]]}, {"site": "O2", "mean": -2.72, "tensor": [[-2.29, -0.91, 0.2], [-1.08, -3.16, 1.54], [0.37, 1.48, -2.7]]}], "infrared_active_frequencies_cm-1": [154, 159, 170, 180, 216, 219, 233, 269, 269, 270, 298, 310, 360, 399, 411, 415, 429, 438, 468, 499, 523, 594, 605, 682, 735], "permittivity_that_each_adds": [0.27, 0.05, 3.27, 1.22, 0.0, 1.02, 0.6, 1.08, 3.8, 0.06, 1.7, 0.01, 1.28, 0.03, 1.13, 1.43, 0.2, 0.0, 0.63, 0.82, 0.94, 0.33, 0.21, 0.08, 0.04], "other_optical_frequencies_cm-1": [228, 293, 321, 378, 464, 566, 622, 844], "highest_polar_longitudinal_frequency_cm-1": 834}, "ground_state": {"method": "r²SCAN", "program": "dft", "energy_above_hull_meV_per_atom": 14, "magnetic_order": "none"}, "notes_on_the_results": {"notes": ["The k-mesh may be coarse for the vibrations. It wasn't refined further, since a small error in their forces would change the static permittivity by under 4%.", "Of the 20.2 that the ions add to the mean permittivity, 3.80 comes from the vibration at 269 cm⁻¹ (kinetic energy 60% O, 20% Nb and 20% Sc), 3.27 from that at 170 cm⁻¹ (42% Nb, 39% O and 19% Sc) and 1.70 from that at 298 cm⁻¹ (82% O and 15% Nb). The lowest vibration that adds 0.1 or more is at 154 cm⁻¹ (42% Nb, 32% Sc and 26% O), and adds 0.27. The polar vibrations' mean frequency, weighted by what each adds and taken over inverse squares, is 251 cm⁻¹.", "The lowest optical vibration's kinetic energy is 42% Nb, 32% Sc and 26% O, and the highest one's 97% O.", "The remaining notes are on the crystal's structure and ground state.", "The crystal lies 14 meV per atom above another structure of this formula, one from the Materials Project in space group P2/c."]}, "run_times": {"this_property": ["r²SCAN DFPT Γ-point phonons, permittivity and Born charges with their ground state (12 atoms, 72 k-points, further k-points of its own for the field's response): 21 s on 16 vCPUs (AMD EPYC)."]}}